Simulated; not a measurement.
{"formula": "AgAsSe", "space_group": "Pnma", "property": "electric field gradients and quadrupole couplings", "method": {"name": "r²SCAN+rVV10", "program": "dft", "known_error": "In our tests on 74 crystals, 83 quadrupole couplings of various elements lay typically 10% from the measured ones, and within 25% four times in five, though small ones can be far off."}, "notes": ["The gradients are for atoms at rest. Vzz is the tensor's principal value of largest size. A coupling is the size of eQVzz/h, for the isotope's tabulated quadrupole moment Q (Stone, IAEA, INDC(NDS)-0833, 2021).", "The remaining notes are on the crystal's structure and ground state.", "r²SCAN+rVV10 puts Cu's and Ag's filled d levels too high, so such a compound's gap is typically 0.6 to 1.1 eV too narrow, and can close."], "caution": "Some of these results are doubtful; see the notes after them.", "values": {"sites": {"Ag": {"Vzz_1e21_V_per_m2": 3.41, "asymmetry": 0.88}, "As": {"Vzz_1e21_V_per_m2": -15.1, "asymmetry": 0.22, "Vzz_axis": "towards a neighbouring Ag", "isotope": "75As", "quadrupole_coupling_size_MHz": 113, "highest_NQR_line_MHz": 57.2}, "Se": {"Vzz_1e21_V_per_m2": 36.2, "asymmetry": 0.28}}}, "structure": {"cell": {"a": 12.335, "b": 3.944, "c": 6.188}, "sites": [["Ag", "4c", 0.1579, 0.25, 0.0788], ["As", "4c", 0.0121, 0.25, 0.3721], ["Se", "4c", 0.3404, 0.25, 0.2985]], "relaxed_in": "r²SCAN+rVV10", "starting_structure": "a calculated one from the Materials Project"}, "ground_state": {"method": "r²SCAN+rVV10", "program": "dft", "energy_above_hull_meV_per_atom": 48, "magnetic_order": "none"}, "notes_on_the_results": {"notes": ["By Löwdin's projections, As's p orbital along the axis of Vzz holds 1.26 electrons, and the two across it 0.95 each on average. These counts move charge from anions to cations, so they compare only between sites with like neighbours, and to about 0.03 electron. In our tests such counts followed large changes of a gradient, but not always those of about 10%.", "At Ag and Se, a coarser mesh of k-points may change the gradient by up to a quarter, or by 0.04 × 10²¹ V/m² where it is small.", "Where the asymmetry is near 1, Vzz's sign and axis say little."]}, "run_times": {"this_property": ["r²SCAN+rVV10 single point with electric field gradients, 2 runs (12 atoms): 14 s (288 k-points) and 26 s (640 k-points) on 16 vCPUs (AMD EPYC).", "r²SCAN+rVV10 single point (12 atoms, 288 k-points): 19 s on 16 vCPUs (AMD EPYC).", "Together these used 16 vCPU-minutes."]}}